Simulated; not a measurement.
{"formula": "PdCu2Au", "space_group": "P4/mmm", "property": "Bader charges", "method": {"name": "r²SCAN, with Bader's analysis of the density", "program": "our DFT code", "known_error": "In our tests on over 100 crystals, our DFT code's and VASP's mean charges of an element differed by 0.01 e in the median, and by about 0.3 e at most, in perchlorates, where our DFT code's match a calculation with all the electrons."}, "notes": ["A Bader charge is not an oxidation state: in a salt it's usually smaller, and in an alloy it also counts how the atoms share the space.", "Our own script averages the atoms' charges, and gives any maximum of the density on a bond between two like atoms of a non-metal or metalloid to those atoms.", "Electrons between the atoms, as in an electride, count as an atom's unless the density has a maximum there.", "The values leave out spin–orbit coupling."], "values": {"mean_charges_e": {"Pd": -0.21, "Cu": 0.31, "Au": -0.41}, "mean_basin_volumes_Å3": {"Pd": 15.7, "Cu": 11.0, "Au": 17.8}}, "structure": {"cell": {"a": 3.975, "c": 3.505}, "sites": [["Pd", "1a", 0, 0, 0], ["Cu", "2e", 0, 0.5, 0.5], ["Au", "1c", 0.5, 0.5, 0]], "relaxed_in": "r²SCAN", "starting_structure": "a calculated one from the Open Quantum Materials Database"}, "ground_state": {"method": "r²SCAN", "program": "our DFT code", "energy_above_hull_meV_per_atom": 0, "magnetic_order": "none"}, "run_times": {"this_property": ["Our DFT code, r²SCAN single point with Bader charges (4 atoms, 3,744 k-points): 23 s on 4 vCPUs (AMD EPYC)."]}}